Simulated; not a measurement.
{"material": "amorphous SiO₂/largely crystalline HfO₂ with an oxide layer of Be", "family": "dipole layers between amorphous silica and largely crystalline hafnia", "design": {"dopant": "Be", "codopant": null, "share": 50}, "added_cations_1e14_per_cm2": {"Be": 7.26}, "method": "Learned potentials made this structure. NEP89 quenched the two films, and PET-MAD relaxed them, and then, with every mass set to 25 u, melted the middle of the stack at 5000 K, held it at 3200 K for 4.5 ps, cooled it to 1400 K in 9 ps and then to 100 K, and relaxed it. r²SCAN at 500 eV (PAW, Γ point, dipole correction) then relaxed it for up to 12 steps, towards 0.12 eV/Å. Atoms tagged 0 stayed where the potentials put them, and those tagged 2 moved as one body. The undoped stacks' and crystalline oxides' values were calculated beforehand in the DFT code, with the same PAW files. A threshold shift is the vacuum step of a blank, which is the same stack with a layer of HfO₂, less this stack's.", "check_against_measurements": "This method missed its check: for six elements, differences between mean shifts were 0.32 V off, where 0.25 was allowed and predicting no change gives 0.44. That supports a large change's direction, and not its size. The other quantities are unchecked. No measured shift was compared for Be.", "limits": "There is no silicon channel, gate metal or fixed charge, and the layer was put at the interface by hand. The potentials have no explicit long-range electrostatics. PET-MAD's energies favour large dipoles more than r²SCAN's do, so it probably exaggerates differences between layers. The slab's free faces can set its gap. The melt's height is fixed by an assumed volume for each oxide, which the added thickness mostly repeats.", "note": "This is one small glass. Its step scatters from glass to glass by 0.6 to 1.2 V, depending on the layer, so only the mean of many is a prediction. A state's shares are as the DFT code divides it among the atoms, and another division would give other shares.", "zero_of_the_shifts": "The blank only adds HfO₂ to HfO₂, which should shift nothing, yet its vacuum step lies 0.26 ± 0.05 V from that of the stack with no layer, for an unknown cause. So the zero of these shifts is unsure by about that much, and those from the blank were mostly more negative than the measured ones.", "threshold_shift_of_all_cells_V": {"mean": 0.151, "standard_error": 0.078, "cells": 127, "mean_from_the_stack_with_no_layer": 0.411}, "r2SCAN": {"vacuum_step_hafnia_less_silica_eV": -2.344, "slab_gap_eV": 3.456, "highest_filled_state_shares": {"O": 0.93, "Si": 0.04, "Hf": 0.0, "Be": 0.02}, "lowest_empty_state_shares": {"O": 0.38, "Si": 0.0, "Hf": 0.62, "Be": 0.0}, "threshold_shift_V": 1.173, "largest_force_left_eV_per_angstrom": 0.021, "dopants": {"Be": {"effective_coordination_number": 3.34, "oxygen_bond_angstrom": 1.598, "share_of_its_oxygens_on_Si": 0.38, "share_of_its_oxygens_on_Hf": 0.67}}, "Si_O_Si_bridges": 42, "oxygens_on_one_Si": 12, "O_O_bonds": 0}, "structure_from_the_learned_potentials": {"cell_angstrom": [10.5, 10.5, 28.0], "elements": "O O O O O Si Si O O O O O O O Si O O Si O O O Si Si Si Si O O Si O O O Si O Si O O O O O O O Si O O O Si O Si O O Si Si O O Si O Si O O Si Si O O O Si O Si O O Si O Si Hf Hf Hf Hf Hf O O O O Hf O O Hf O Hf Hf Hf O O O O Hf O Hf O O O O O O O O O O O O O O O Hf Hf O Hf O Hf O O O Hf O Hf O O O O Hf O Hf O Hf Hf Hf O O O O O O O O O Hf O Be Be Be Be Be Be O Be Be O O O O O O", "tags": "1110111100111110000111101000101100000110110110000100000100101100011000012121212121222121221112221112222122112112122122121111221111112122122122111111111111111111", "positions_angstrom": [[4.909, 10.039, 14.703], [2.224, 7.549, 10.573], [2.38, 5.705, 12.448], [6.349, 4.383, 5.954], [7.024, 8.862, 9.642], [3.0, 7.137, 11.922], [1.908, 4.288, 11.764], [4.578, 7.142, 11.42], [3.03, 7.819, 6.306], [0.044, 4.913, 8.685], [10.284, 0.255, 10.203], [8.041, 3.773, 12.221], [8.614, 9.755, 11.922], [6.123, 5.191, 11.809], [5.342, 8.548, 15.115], [4.617, 9.996, 6.475], [5.6, 1.878, 5.96], [1.66, 4.864, 8.741], [2.139, 3.711, 7.709], [2.881, 8.086, 13.207], [7.368, 7.344, 11.633], [6.517, 3.565, 11.611], [2.458, 8.9, 9.655], [7.954, 4.515, 6.218], [5.996, 6.586, 10.977], [3.749, 8.804, 8.655], [10.024, 2.492, 7.64], [2.183, 3.877, 6.088], [6.506, 3.033, 10.103], [4.959, 3.397, 8.034], [3.553, 0.735, 12.725], [9.476, 3.216, 11.659], [3.728, 3.622, 5.658], [8.817, 10.15, 6.354], [9.662, 0.844, 5.623], [1.021, 2.878, 5.492], [1.15, 9.013, 8.653], [1.535, 1.894, 17.006], [6.284, 6.415, 9.415], [2.187, 6.271, 8.146], [0.248, 4.17, 12.054], [3.878, 0.746, 14.325], [5.723, 0.973, 8.433], [9.487, 8.313, 10.004], [2.532, 10.075, 10.694], [6.803, 7.678, 8.505], [1.872, 5.429, 5.679], [10.202, 9.527, 9.137], [5.679, 7.827, 7.336], [0.771, 10.447, 12.741], [5.149, 3.364, 6.406], [10.038, 2.383, 6.012], [9.385, 9.998, 7.856], [8.171, 4.303, 7.834], [5.798, 0.552, 6.851], [4.105, 2.082, 10.29], [9.48, 3.697, 8.582], [8.848, 3.365, 5.472], [9.55, 1.73, 12.281], [4.233, 8.568, 7.141], [8.135, 8.62, 10.851], [9.303, 3.123, 10.062], [7.244, 10.468, 6.471], [8.555, 5.945, 5.702], [9.135, 7.288, 6.421], [4.526, 2.119, 14.874], [5.246, 2.327, 9.244], [8.223, 7.359, 7.78], [0.26, 7.228, 6.599], [1.817, 6.752, 6.634], [8.934, 8.699, 5.62], [9.986, 0.236, 11.804], [0.99, 1.344, 22.092], [5.486, 4.895, 18.483], [3.585, 3.095, 21.007], [0.176, 8.311, 18.399], [8.833, 6.595, 20.983], [1.152, 3.065, 19.054], [2.468, 4.843, 20.711], [6.373, 3.075, 19.039], [7.714, 4.846, 20.699], [0.202, 5.198, 14.845], [4.956, 3.099, 22.48], [7.398, 10.089, 22.517], [6.25, 1.343, 22.103], [9.094, 10.231, 18.85], [3.586, 6.596, 21.004], [0.772, 1.404, 15.26], [8.831, 10.094, 20.982], [2.142, 3.092, 22.528], [9.083, 3.05, 18.618], [9.793, 5.311, 16.629], [6.089, 7.804, 13.9], [6.25, 4.844, 22.1], [10.2, 3.094, 22.458], [0.994, 4.842, 22.094], [1.918, 4.547, 17.227], [0.426, 3.257, 14.738], [6.523, 6.751, 18.464], [4.995, 1.351, 20.521], [4.996, 8.345, 20.52], [7.399, 6.595, 22.514], [2.141, 6.595, 22.52], [7.106, 4.476, 17.218], [7.714, 8.344, 20.696], [10.242, 1.348, 20.502], [9.719, 0.735, 16.476], [9.101, 5.946, 13.984], [10.243, 8.348, 20.504], [2.44, 0.418, 15.02], [7.044, 1.554, 17.212], [6.252, 8.342, 22.098], [8.148, 6.48, 17.188], [7.398, 3.096, 22.516], [0.994, 8.346, 22.091], [1.207, 6.533, 18.577], [3.583, 10.098, 21.003], [4.954, 10.098, 22.475], [1.975, 8.406, 17.293], [2.14, 10.095, 22.524], [2.769, 6.385, 17.099], [9.222, 6.486, 18.922], [5.372, 1.462, 18.486], [3.859, 10.026, 18.614], [10.201, 6.596, 22.458], [4.954, 6.596, 22.48], [2.692, 3.071, 12.352], [5.313, 8.424, 18.423], [2.18, 4.522, 10.193], [7.134, 6.064, 13.721], [3.971, 6.718, 18.798], [0.202, 4.768, 18.46], [8.832, 3.095, 20.984], [0.075, 1.405, 18.414], [2.467, 1.347, 20.708], [10.243, 4.843, 20.506], [1.138, 10.165, 18.705], [2.47, 8.348, 20.71], [4.993, 4.849, 20.521], [4.008, 7.714, 15.67], [10.198, 10.1, 22.457], [7.714, 1.344, 20.705], [6.44, 10.073, 18.728], [7.941, 10.221, 17.242], [1.765, 6.479, 15.212], [5.305, 3.121, 14.039], [2.785, 7.537, 14.604], [7.591, 3.054, 17.927], [6.02, 4.993, 15.922], [2.316, 3.095, 17.897], [2.44, 9.675, 18.031], [5.476, 2.756, 12.525], [3.844, 2.117, 11.818], [2.292, 10.449, 12.126], [6.259, 8.854, 16.518], [6.9, 6.35, 15.673], [4.602, 5.185, 16.745], [9.09, 8.328, 17.011], [6.071, 4.43, 14.456], [3.834, 2.916, 18.59]]}, "structure_after_r2SCAN": {"cell_angstrom": [10.5, 10.5, 28.0], "elements": "O O O O O Si Si O O O O O O O Si O O Si O O O Si Si Si Si O O Si O O O Si O Si O O O O O O O Si O O O Si O Si O O Si Si O O Si O Si O O Si Si O O O Si O Si O O Si O Si Hf Hf Hf Hf Hf O O O O Hf O O Hf O Hf Hf Hf O O O O Hf O Hf O O O O O O O O O O O O O O O Hf Hf O Hf O Hf O O O Hf O Hf O O O O Hf O Hf O Hf Hf Hf O O O O O O O O O Hf O Be Be Be Be Be Be O Be Be O O O O O O", "tags": "1110111100111110000111101000101100000110110110000100000100101100011000012121212121222121221112221112222122112112122122121111221111112122122122111111111111111111", "positions_angstrom": [[5.08, 9.755, 14.482], [2.244, 7.53, 10.574], [2.398, 5.644, 12.413], [6.349, 4.383, 5.954], [7.048, 8.848, 9.661], [3.018, 7.097, 11.918], [1.967, 4.215, 11.74], [4.598, 7.128, 11.432], [3.03, 7.819, 6.306], [0.044, 4.913, 8.685], [10.279, 0.235, 10.234], [8.055, 3.845, 12.186], [8.662, 9.666, 11.964], [6.069, 5.122, 11.776], [5.505, 8.29, 14.988], [4.617, 9.996, 6.475], [5.6, 1.878, 5.96], [1.66, 4.864, 8.741], [2.139, 3.711, 7.709], [2.875, 7.996, 13.236], [7.452, 7.234, 11.58], [6.523, 3.529, 11.565], [2.454, 8.883, 9.651], [7.954, 4.515, 6.218], [6.01, 6.556, 10.987], [3.749, 8.804, 8.655], [10.024, 2.492, 7.64], [2.183, 3.877, 6.088], [6.547, 3.01, 10.06], [4.959, 3.397, 8.034], [3.628, 0.664, 12.682], [9.482, 3.197, 11.654], [3.728, 3.622, 5.658], [8.817, 10.15, 6.354], [9.662, 0.844, 5.623], [1.021, 2.878, 5.492], [1.15, 9.013, 8.653], [1.691, 1.618, 16.867], [6.263, 6.418, 9.412], [2.187, 6.271, 8.146], [0.306, 4.067, 12.094], [4.049, 0.497, 14.254], [5.723, 0.973, 8.433], [9.521, 8.29, 9.995], [2.48, 10.057, 10.699], [6.803, 7.678, 8.505], [1.872, 5.429, 5.679], [10.202, 9.527, 9.137], [5.679, 7.827, 7.336], [0.774, 10.565, 12.802], [5.149, 3.364, 6.406], [10.038, 2.383, 6.012], [9.385, 9.998, 7.856], [8.171, 4.303, 7.834], [5.798, 0.552, 6.851], [4.129, 2.077, 10.284], [9.48, 3.697, 8.582], [8.848, 3.365, 5.472], [9.42, 1.704, 12.253], [4.233, 8.568, 7.141], [8.171, 8.558, 10.85], [9.323, 3.124, 10.067], [7.244, 10.468, 6.471], [8.555, 5.945, 5.702], [9.135, 7.288, 6.421], [4.761, 1.823, 14.843], [5.258, 2.324, 9.228], [8.223, 7.359, 7.78], [0.26, 7.228, 6.599], [1.817, 6.752, 6.634], [8.934, 8.699, 5.62], [9.96, 0.229, 11.825], [1.224, 1.031, 21.968], [5.744, 4.623, 18.377], [3.819, 2.781, 20.883], [0.398, 7.997, 18.278], [9.067, 6.281, 20.86], [1.377, 2.736, 18.956], [2.702, 4.529, 20.587], [6.595, 2.775, 18.936], [7.948, 4.532, 20.575], [0.42, 4.926, 14.696], [5.19, 2.785, 22.356], [7.632, 9.775, 22.393], [6.484, 1.029, 21.979], [9.309, 9.924, 18.722], [3.82, 6.282, 20.88], [0.922, 1.103, 15.101], [9.065, 9.78, 20.859], [2.376, 2.778, 22.404], [9.299, 2.742, 18.509], [10.046, 4.988, 16.507], [6.237, 7.495, 13.802], [6.484, 4.53, 21.976], [10.434, 2.78, 22.335], [1.228, 4.528, 21.97], [2.171, 4.224, 17.142], [0.589, 2.975, 14.645], [6.774, 6.474, 18.333], [5.229, 1.037, 20.398], [5.23, 8.031, 20.396], [7.633, 6.281, 22.391], [2.375, 6.281, 22.397], [7.344, 4.174, 17.11], [7.948, 8.03, 20.572], [10.476, 1.034, 20.378], [9.904, 0.414, 16.328], [9.295, 5.735, 13.95], [10.477, 8.035, 20.38], [2.636, 0.129, 14.97], [7.282, 1.258, 17.116], [6.486, 8.028, 21.975], [8.409, 6.156, 17.045], [7.632, 2.782, 22.393], [1.228, 8.032, 21.967], [1.436, 6.215, 18.478], [3.817, 9.784, 20.879], [5.188, 9.784, 22.351], [2.182, 8.095, 17.189], [2.374, 9.781, 22.4], [2.988, 6.059, 17.001], [9.451, 6.167, 18.796], [5.603, 1.163, 18.369], [4.065, 9.697, 18.507], [10.435, 6.282, 22.334], [5.188, 6.282, 22.356], [2.773, 3.024, 12.347], [5.536, 8.122, 18.284], [2.185, 4.462, 10.175], [7.328, 5.782, 13.644], [4.211, 6.402, 18.692], [0.444, 4.442, 18.34], [9.066, 2.782, 20.86], [0.292, 1.093, 18.28], [2.701, 1.033, 20.585], [10.477, 4.529, 20.382], [1.352, 9.859, 18.59], [2.704, 8.034, 20.586], [5.227, 4.535, 20.397], [4.186, 7.476, 15.593], [10.432, 9.786, 22.333], [7.948, 1.03, 20.582], [6.66, 9.755, 18.61], [8.164, 9.911, 17.107], [1.949, 6.21, 15.161], [5.505, 2.855, 14.015], [2.89, 7.365, 14.605], [7.808, 2.739, 17.82], [6.254, 4.711, 15.841], [2.527, 2.757, 17.778], [2.65, 9.367, 17.918], [5.554, 2.626, 12.47], [3.933, 2.07, 11.815], [2.31, 10.477, 12.114], [6.436, 8.62, 16.366], [7.091, 6.084, 15.588], [4.842, 4.893, 16.647], [9.313, 8.018, 16.89], [6.306, 4.129, 14.4], [4.042, 2.563, 18.468]]}, "run_times": ["melt and quench of 2 cells with the learned potential PET-MAD, 64 runs (160 atoms): 2,552 to 5,423 s each on 4 vCPUs (AMD EPYC, Intel Xeon).", "r²SCAN relaxation, 127 runs (160 atoms): 100 to 763 s each on 16 vCPUs (AMD EPYC, Intel Xeon).", "HSE06 single point, 4 runs (160 atoms): 381 to 795 s each on 16 vCPUs (AMD EPYC, Intel Xeon)."]}